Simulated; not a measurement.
{"formula": "Al2Ge2O7", "space_group": "C2/c", "property": "elastic stiffness", "method": {"name": "r²SCAN, from the stresses under strains of about 1% with the atoms relaxed, at 0 K", "program": "dft", "known_error": "In our tests of r²SCAN on semiconductors and insulators without moments, the bulk modulus was typically 6% from the measured one (167 crystals), and the shear modulus 4%, mostly too high (57)."}, "notes": ["The constants are the independent ones, in Voigt's notation, with x along a and y in the plane of a and b.", "The first three moduli are a polycrystal's, as Hill's means of Reuss's and Voigt's bounds, and they give the sound speeds and the Debye temperature. The hydrostatic bulk modulus is a single crystal's, in the limit of zero pressure. The minimum conductivity is Cahill's estimate of what vibrations alone would carry in the same solid fully disordered, at high temperature, and isn't the crystal's.", "An elastically stable crystal can still have unstable vibrations.", "The remaining notes are on the crystal's structure and ground state.", "The gap in r²SCAN is typically 20 to 30% too narrow, by our tests."], "structure": {"cell": {"a": 7.159, "b": 7.741, "c": 9.715, "beta": 110.49}, "sites": [["Al", "8f", 0.1707, 0.0769, 0.4788], ["Ge", "8f", 0.2407, 0.2517, 0.7946], ["O", "4e", 0, 0.6659, 0.25], ["O", "8f", 0.1008, 0.0831, 0.1026], ["O", "8f", 0.2111, 0.2723, 0.3714], ["O", "8f", 0.2133, 0.4313, 0.1014]], "relaxed_in": "r²SCAN", "starting_structure": "a measured one from the Crystallography Open Database"}, "values": {"bulk_modulus_GPa": 121, "shear_modulus_GPa": 67.5, "young_modulus_GPa": 171, "poisson_ratio": 0.26, "elastically_stable": true, "elastic_constants_GPa": {"C11": 143, "C12": 74.3, "C13": 78.2, "C22": 248, "C23": 93.3, "C33": 256, "C44": 77.7, "C55": 70.8, "C66": 64.7, "C15": -2.4, "C25": 7.4, "C35": -19.7, "C46": -1.3}, "density_g_per_cm3": 4.1, "hydrostatic_bulk_modulus_GPa": 115, "bulk_modulus_bounds_GPa": [115, 126], "shear_modulus_bounds_GPa": [65.6, 69.3], "universal_anisotropy_index": 0.38, "bulk_over_shear_modulus": 1.79, "young_moduli_along_x_y_z_GPa": [109, 194, 194], "linear_compressibilities_along_x_y_z_per_TPa": [5.11, 1.84, 1.71], "longitudinal_sound_speed_km_per_s": 7.17, "transverse_sound_speed_km_per_s": 4.06, "mean_sound_speed_km_per_s": 4.51, "debye_temperature_K": 596, "minimum_lattice_thermal_conductivity_W_per_m_K": 1.7}, "ground_state": {"method": "r²SCAN", "program": "dft", "energy_above_hull_meV_per_atom": 28, "magnetic_order": "none"}, "run_times": {"this_property": ["r²SCAN relaxation in a fixed cell for the elastic constants, 9 runs (22 atoms, 75 k-points): from 16 s (3 steps) to 67 s (6 steps) on 16 vCPUs, summing to 5.2 min."]}}